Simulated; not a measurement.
{"formula": "Zr3Co2Si4", "space_group": "C2/m", "property": "relaxed structure and formation energy", "method": {"name": "r²SCAN", "program": "dft", "known_error": "On magnetic metals in our tests, it missed measured formation enthalpies by 0.08 eV per atom and volumes by 2% on average. Its competing phases and elements may have used any of our builds. Put on one zero, their energies agreed within 0.13 meV per atom in nine of ten, but about one magnetic run in fifty ended in another state."}, "notes": ["A learned potential took the relaxation's first steps, and DFT finished it. No distortion of lower symmetry was looked for, except any that an order of spins or orbitals brings, so the crystal may be unstable against one.", "The hull is built from a list of measured and predicted phases of these elements, in the same method. Most of those were relaxed by a learned potential and then loosely by DFT, which in a few left the potential's cell as it was.", "In our tests the cohesive energies of 22 transition metals missed by 0.4 eV per atom on average, and a compound carries its elements' errors in proportion.", "The states at the Fermi level are averaged over about 0.1 eV.", "A label such as Zr1 counts that element's sites, in the structure's order.", "The formation energy is relative to ω-Zr (lower in r²SCAN than its usual form), ferromagnetic fcc Co (lower in r²SCAN than its usual form) and diamond Si.", "Our list of phases has no other structure of this formula, so none was compared.", "r²SCAN puts the magnetic metals Cr, Fe and Co too low in energy beside many of their compounds, so one that has been made can seem unstable, most of all where that element is among its competing phases. In our tests, the formation energies of CoSb, Co₂P, Zr₂Co, HfCo₂, FeGe, FeSi and Cr₃Si lay about 0.1 to 0.2 eV per atom above measured ones, but those of Pt's alloys with Cr or Fe (CrPt₃, FePt, FePt₃ and Fe₃Pt) lay about as far below.", "r²SCAN can give a metal moments that are too large, or that the real one lacks, and can choose the wrong order."], "structure": {"cell": {"a": 9.833, "b": 3.914, "c": 7.548, "beta": 108.15}, "sites": [["Zr", "2a", 0, 0, 0], ["Zr", "4i", 0.3745, 0, 0.3055], ["Co", "4i", 0.3145, 0, 0.6405], ["Si", "4i", 0.0906, 0, 0.4075], ["Si", "4i", 0.2839, 0, 0.9254]], "relaxed_in": "r²SCAN", "before_relaxation": {"source": "a calculated one from the Alexandria database", "space_group": "C2/m", "cell": {"a": 10.004, "b": 3.889, "c": 7.556, "beta": 108.44}, "sites": [["Zr", "2a", 0, 0, 0], ["Zr", "4i", 0.377, 0, 0.3053], ["Co", "4i", 0.3101, 0, 0.6345], ["Si", "4i", 0.0888, 0, 0.4037], ["Si", "4i", 0.2848, 0, 0.9236]]}}, "values": {"formation_energy_eV_per_atom": -0.809, "energy_above_hull_meV_per_atom": 40, "cohesive_energy_eV_per_atom": 5.83, "band_gap_eV": 0.0, "states_at_fermi_level_per_eV_per_atom": 0.3, "unenhanced_sommerfeld_coefficient_mJ_per_K2_per_mol_of_atoms": 0.71, "density_g_per_cm3": 6.06, "volume_Å3_per_atom": 15.34, "magnetic_order": "antiferromagnetic", "kind_of_order_is_decided_in_this_method": true, "net_moment_μB_per_formula_unit": 0.0, "dimensions_of_bonding": 3, "is_polar": false, "nearest_neighbours_Å": {"Co–Si": 2.25, "Zr–Si": 2.73}, "neighbours": {"Zr1": "8 Si (4 at 2.81, 2 at 2.92 and 2 at 3.01 Å), 4 Co at 3.38 Å and 4 Zr at 3.53 Å", "Zr2": "8 Si at 2.73 to 3.12 Å, 4 Co (1 at 2.77, 2 at 2.81 and 1 at 2.96 Å) and 3 Zr (1 at 3.19 and 2 at 3.53 Å)", "Co": "4 Si (2 at 2.25, 1 at 2.26 and 1 at 2.35 Å), 4 Zr (1 at 2.77, 2 at 2.81 and 1 at 2.96 Å) and 2 Co at 2.87 Å", "Si1": "3 Co (2 at 2.25 and 1 at 2.35 Å), 1 Si at 2.58 Å and 6 Zr at 2.81 to 3.12 Å", "Si2": "1 Co at 2.26 Å, 2 Si at 2.45 Å and 6 Zr at 2.73 to 3.01 Å"}, "lowest_mixture_of_other_formulas": [{"formula": "ZrCo2Si2", "space_group": "I4/mmm", "share_of_atoms": 0.556, "formation_energy_eV_per_atom": -0.744, "structure_is_from": "the Materials Project"}, {"formula": "ZrSi", "space_group": "Cmcm", "share_of_atoms": 0.444, "formation_energy_eV_per_atom": -0.98, "structure_is_from": "the Materials Project"}], "energy_above_that_mixture_meV_per_atom": 40}, "notes_on_the_results": {"notes": ["The relaxed crystal is itself among the listed phases, one from Alexandria."]}, "run_times": {"relaxation_and_ground_state": ["The learned potential PET-OMat, first guess at the structure, which DFT may not use (9 atoms): 10 s on 4 vCPUs (AMD EPYC).", "r²SCAN single point, 2 runs (9 atoms): 8 s (240 k-points, light settings) and 12 s (72 k-points, spin-polarised) on 4 vCPUs (AMD EPYC).", "r²SCAN single point, 17 runs (spin-polarised): from 7 s (9 atoms, 240 k-points, light settings) to 45 s (18 atoms, 384 k-points) on 16 vCPUs (AMD EPYC), summing to 4.7 min.", "r²SCAN relaxation, 2 runs (spin-polarised): 18 s (9 atoms, 288 k-points, 7 steps) and 26 s (18 atoms, 140 k-points, 5 steps) on 16 vCPUs (AMD EPYC).", "r²SCAN single point with band energies (18 atoms, 384 k-points, bands at 252 k-points, spin-polarised): 84 s on 16 vCPUs (AMD EPYC).", "Together these used 1.9 vCPU-hours."]}}